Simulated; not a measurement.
{"formula": "SrCaCuGeSi2", "space_group": "Fmmm", "property": "surface energy and work function", "of": {"face": "(0 0 1)", "terminations": ["2 Ca, with Ge at 1.12 Å beneath it as cut", "Ge, with Cu at 0.10 Å beneath it as cut"]}, "method": {"name": "r²SCAN on a slab", "program": "dft", "known_error": "In our r²SCAN tests, work functions were 0.2 eV too low on average and up to 0.7 (37 faces of 16 crystals), and five elements' mean surface energies within 21% of measurement; compounds' are untested."}, "notes": ["The surface stress is rough: in our test on one face of a metal, it went from 0.8 to 1.9 N/m with the mesh and the thickness.", "The cut breaks 10.8 Ca–Cu (3.29 Å), 10.8 Ca–Ge (3.25 Å), 10.8 Ca–Si (3.26 Å) and 5.4 Cu–Ge (2.35 Å) bonds per nm², for the two new faces together.", "The slab's two sides differ, so its energy and stress are their means, and any pair of numbers is in the order of the terminations.", "The slab is bare and stoichiometric. A learned potential (PET-OMat) chose its cut and starting positions, from which r²SCAN relaxed it, with its middle held. A reconstruction may have been missed, and no other thickness was tried."], "caution": "Some of these results are doubtful; see the notes after them.", "values": {"mean_surface_energy_J_per_m2": 1.28, "work_function_eV": [2.86, 4.95], "mean_tensile_surface_stress_averaged_over_directions_N_per_m": 0.2, "outer_atoms_move_out_from_slab_middle_A": [{"Ca": -0.22}, {"Ge": 0.17}]}, "structure": {"cell": {"a": 8.208, "b": 9.044, "c": 14.129}, "sites": [["Sr", "8h", 0, 0.245, 0], ["Ca", "8f", 0.25, 0.25, 0.25], ["Cu", "8i", 0, 0, 0.3366], ["Ge", "8i", 0, 0, 0.1706], ["Si", "16n", 0.2443, 0, 0.416]], "relaxed_in": "r²SCAN", "starting_structure": "a calculated one from the Open Quantum Materials Database", "slab": {"atoms": 24, "thickness_A": 14.1, "surface_cell": {"a": 6.11, "b": 6.11, "gamma": 95.5}}}, "ground_state": {"method": "r²SCAN", "program": "dft", "energy_above_hull_meV_per_atom": 14, "magnetic_order": "none"}, "notes_on_the_results": {"notes": ["Those differ slightly, which adds to the error of any difference between the runs, and can by itself fail a check.", "Another cut of this face gives 1.24 J/m²."]}, "run_times": {"this_property": ["The learned potential PET-OMat, first guess at the structure, which DFT may not use (12 atoms): 13 s on 4 vCPUs (AMD EPYC).", "The learned potential PET-OMat, screening and relaxations of candidate slabs, 3 runs (at most 112 atoms): from 26 s (1 face) to 2.4 min (13 faces) on 16 vCPUs (Intel Xeon), summing to 3.4 min.", "r²SCAN relaxation in a fixed cell, 6 runs (cell with vacuum): from 33 s (24 atoms, 36 k-points, 5 steps) to 3.3 min (48 atoms, 20 k-points, 7 steps) on 16 vCPUs, summing to 7.3 min.", "r²SCAN single point, 9 runs: from 19 s (12 atoms, 735 k-points) to 71 s (48 atoms, 42 k-points, cell with vacuum) on 16 vCPUs, summing to 6.0 min.", "r²SCAN single point (36 atoms, 49 k-points, cell with vacuum): 2.5 min on 16 vCPUs (Intel Xeon).", "Together these used 5.1 vCPU-hours.", "These runs were for 6 cuts of its faces together."]}}